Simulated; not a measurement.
{"formula": "LaYCu2O2S2", "space_group": "P4mm", "property": "Seebeck coefficient against doping and temperature", "of": {"carriers": "holes"}, "method": {"name": "Boltzmann equation at a constant relaxation time, on HSE06's bands with spin–orbit coupling", "program": "The DFT code and BoltzTraP2 26.3.1", "known_error": "In our only tests with gaps over 1 eV in r²SCAN, on three oxides and TiCoSb, whose gaps reach 2.2 eV, it fell short of all 14 measured coefficients, typically by a third. Our tests had bands that were fitted to HSE06's levels at fewer k-points. Our checks add no k-points between the lines that a note describes, so a value can occasionally be off by several times what they show, above all where many bands cross near an edge, as in a supercell."}, "notes": ["Each mass is that of one parabolic band with as many holes and the same conductivity or Seebeck coefficient.", "The values without an axis are for grains of all orientations side by side.", "While one sign of carrier conducts, the coefficient depends on how the relaxation time changes with energy, and not on its length. The second set of values has scattering in proportion to the density of states, which in doped crystals missed measurements by more, nearly always falling short, and sometimes had the wrong sign.", "The highest power factor is sought among the dopings of 10¹⁷ to 10²¹ per cm³ that give the coefficient the carriers' own sign, and leave the Fermi level within 0.5 eV of the gap.", "Doping only moves the Fermi level in the static crystal's bands, which is crude at 10²¹ per cm³. Phonon drag and polarons are left out, and whether the crystal can be so doped or so heated isn't calculated.", "The remaining notes are on the crystal's structure and ground state.", "r²SCAN binds monovalent Cu in oxides too weakly against divalent Cu and the metal, by about 0.1 eV for each Cu atom in our test against measurement. So it makes Cu₂O unstable against CuO and Cu, though the real one is stable.", "r²SCAN puts Cu's and Ag's filled d levels too high, so such a compound's gap is typically 0.6 to 1.1 eV too narrow, and can close."], "values": {"net_doping_per_cm3": [1e+18, 1e+19, 1e+20, 1e+21], "seebeck_coefficient_microvolt_per_K": {"300 K": [588, 391, 203, 66], "600 K": [683, 485, 290, 117], "900 K": [736, 538, 341, 157]}, "seebeck_coefficient_with_scattering_by_density_of_states_microvolt_per_K": {"300 K": [526, 329, 144, 40], "600 K": [624, 426, 233, 81], "900 K": [683, 484, 289, 116]}, "seebeck_coefficient_by_axis_microvolt_per_K": {"a": {"300 K": [591, 394, 206, 69], "600 K": [687, 489, 294, 120], "900 K": [738, 540, 343, 157]}, "c": {"300 K": [564, 366, 174, 16], "600 K": [640, 441, 245, 78], "900 K": [703, 505, 310, 147]}}, "conductivity_over_relaxation_time_1e18_per_ohm_m_s": {"300 K": [0.028, 0.28, 2.7, 19], "600 K": [0.022, 0.22, 2.1, 18], "900 K": [0.019, 0.19, 1.8, 16]}, "conductivity_over_relaxation_time_by_axis_1e18_per_ohm_m_s": {"a": {"300 K": [0.037, 0.37, 3.6, 27], "600 K": [0.03, 0.3, 3.0, 25], "900 K": [0.026, 0.26, 2.6, 23]}, "c": {"300 K": [0.0093, 0.092, 0.83, 3.3], "600 K": [0.0055, 0.055, 0.51, 2.9], "900 K": [0.0039, 0.038, 0.37, 2.7]}}, "fermi_level_below_the_valence_band_top_eV": {"300 K": [-0.11, -0.05, 0.02, 0.14], "600 K": [-0.29, -0.17, -0.04, 0.12], "900 K": [-0.48, -0.3, -0.12, 0.09]}, "conductivity_mass_in_electron_masses": {"300 K": [1.0, 1.0, 1.1, 1.5], "600 K": [1.3, 1.3, 1.3, 1.6], "900 K": [1.5, 1.5, 1.5, 1.8]}, "seebeck_mass_in_electron_masses": {"300 K": [2.1, 2.1, 2.1, 2.2], "600 K": [2.2, 2.2, 2.2, 2.2], "900 K": [2.2, 2.2, 2.2, 2.2]}, "highest_power_factor_over_relaxation_time_1e10_W_per_m_K2_s": {"300 K": 12, "600 K": 26, "900 K": 40}, "doping_at_that_power_factor_per_cm3": {"300 K": 2e+20, "600 K": 5e+20, "900 K": 9e+20}, "seebeck_coefficient_at_that_power_factor_microvolt_per_K": {"300 K": 148, "600 K": 162, "900 K": 165}, "gap_of_these_bands_eV": 2.65}, "structure": {"cell": {"a": 3.898, "c": 8.435}, "sites": [["La", "1a", 0, 0, 0], ["Y", "1b", 0.5, 0.5, 0.285], ["Cu", "2c", 0.5, 0, 0.6387], ["O", "2c", 0.5, 0, 0.1568], ["S", "1a", 0, 0, 0.4778], ["S", "1b", 0.5, 0.5, 0.8089]], "relaxed_in": "r²SCAN", "starting_structure": "a calculated one from the Open Quantum Materials Database"}, "ground_state": {"method": "r²SCAN", "program": "dft", "energy_above_hull_meV_per_atom": 29, "magnetic_order": "none"}, "notes_on_the_results": {"notes": ["HSE06's levels were calculated at every k-point. A rough fit to them, from r²SCAN's bands, served only to choose the first of those k-points.", "The bands have a gap of 2.65 eV, against a gap of 1.92 eV in r²SCAN with spin–orbit coupling. HSE06 places f bands only roughly, so these results would be unreliable if the narrow f bands of La lay near a band edge, which this calculation doesn't tell.", "Within 0.3 eV of their top, the valence bands have maxima at Γ (one valley, shared by 2 bands).", "The sums count the calculated bands' states within 1.2 eV of the band edges, with BoltzTraP2's limit on the Fermi function's argument (fd._FD_XMAX) set to 60. For the second set, our script finds the mean squared velocity at each energy in bins of 0.005 meV, on up to eight randomly shifted k-meshes.", "BoltzTraP2 interpolated the bands from 303 k-points that symmetry leaves distinct, and misses further points near the edges by about 1 meV. The crystal's lattice planes lie up to 8.4 Å apart, so each k-point near a band edge was put on a line of 12 across the zone, at right angles to those planes. As a check, the sums were repeated with lines of half as many, and with a Fourier series that is smoother from one line to the next, each time with other random shifts. That changes the given tables of Seebeck coefficients and conductivities by 1% or less, with a coefficient's size taken as at least 86 μV/K and at most 500."]}, "run_times": {"this_property": ["r²SCAN+SOC single point with band energies, 3 runs (8 atoms, 64 k-points): from 9 s (bands at 50 k-points) to 12 s (bands at 40 k-points) on 16 vCPUs, summing to 30 s.", "r²SCAN+SOC single point with band energies, 2 runs (8 atoms, 64 k-points): 16 s (bands at 10 k-points) and 24 s (bands at 23 k-points) on 4 vCPUs (AMD EPYC).", "Gaussian-process model of a hybrid's correction to the bands, 5 runs: 2 to 3 s each on 4 vCPUs (Intel Xeon), summing to 12 s.", "HSE06+SOC single point with band energies, 4 runs (8 atoms, 36 k-points, light settings): from 63 s (bands at 18 k-points) to 96 s (bands at 23 k-points) on 16 vCPUs (AMD EPYC), summing to 4.9 min.", "HSE06+SOC single point with band energies, 2 runs (8 atoms, 36 k-points, light settings): 17 min (bands at 143 k-points) and 23 min (bands at 180 k-points) on 16 vCPUs (Intel Xeon).", "BoltzTraP2, band interpolation and Boltzmann transport, 3 runs (8 atoms, 14 bands): from 26 s (303 irreducible k-points) to 28 s (227 irreducible k-points) on 4 vCPUs (AMD EPYC), summing to 80 s.", "BoltzTraP2, band interpolation and search for valleys (8 atoms, 14 bands, 123 irreducible k-points): 4 s on 4 vCPUs (AMD EPYC).", "Together these used 12 vCPU-hours."]}}